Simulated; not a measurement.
{"property": "formation energy and charge levels of a defect in a 2D semiconductor or insulator", "host": "monolayer PtSe₂ (1T)", "formula": "PtSe2", "defect": "N on a site of Se beside N on a site of Se across the layer", "symbol": "N_Se–N_Se(across)", "series": ["Atoms on a site of Se, beside another of the same across the layer, in monolayer PtSe₂, with what is put in changing", "Monolayers with N on the site of an anion beside N on the site of an anion across the layer, with the host changing"], "method": "Plane-wave PAW DFT in our DFT code, on a free-standing monolayer that repeats only in its plane, with no symmetry and no vibrations. r²SCAN+rVV10 made 84 rough relaxations in a cell of 36 sites at one k-point, from different sites, remade bonds, random moves and net spins, and from the lowest neutral shapes among 120 relaxations in a learned potential. The search had no starts from the learned potential PET-MAD. In 3,051 other cases its starts gave a neutral form over 0.1 eV (4% of a typical gap) below the other first starts' in 1.0%, and such a form of another defect in 2.4%. That test covered only neutral states. r²SCAN+rVV10 relaxed the lowest few at each charge in the main cell of 75 sites at Γ, and HSE06, which has no dispersion here, relaxed the lowest few of those, and each charge's shape at the next. r²SCAN+rVV10 also tried HSE06's lowest. rev-vdW-DF2 relaxed only r²SCAN+rVV10's lowest, or failing that HSE06's. Each of these three functionals has its own lattice, which is held. Forces were brought under 0.025 eV/Å. The charges from −2 to +2 were tried. The screened hybrid is a single point on HSE06's structure. It is r²SCAN with a share of exact exchange that follows the sheet's calculated screening, from 6% at short range to 100% at long range. Spin–orbit coupling is only in the values that name it, which are single points with any moment along the normal. Each listed charge's lowest state in the main cell was tested by our DFT code's search for lower electronic states. A charged cell is corrected to a lone defect by our own form of the dielectric-slab correction (after Komsa and others, Phys. Rev. X 4, 031044), with r²SCAN+rVV10's static polarisabilities and the far atoms' potentials.", "lab_check_and_known_error": "This kind missed its lab check for levels, sites and ionisation energies, and passed it for the type of doping. The levels were measured by tunnelling in Mo and W dichalcogenides on substrates, while these sheets are free, and are themselves uncertain by 0.1 to 0.35 eV. With spin–orbit shifts added, HSE06's one-electron levels missed 21 measured depths by 0.30 eV on average (14% of the gap, against a mark of 10%), mostly by being shallower, and ordered 87% of clearly different pairs rightly. Its charge transition levels missed 12 by 0.29 eV (15%), the screened hybrid's by 0.27 (14%), and both ordered only 55% rightly. HSE06 had the measured type of doping in 24 of 26 cases, and the site, shape or spin in 10 of 14, some of them measured on thicker crystals, and two hosts' ionisation energies missed by 3% on average. Before doubtful measurements were set aside those were 25 of 29, 10 of 15 and, for three hosts, 6%. No formation energy was checked against a measurement. In r²SCAN+rVV10, and mostly in Mo and W dichalcogenides, a cell about twice as large moved formation energies and levels by 0.02 eV on average (under 1% of the mean energy or gap), though a shallow carrier's can move by 0.2. In that functional VASP repeated 49 formation energies to 0.02 eV on average (0.7% of their mean size), and 99 levels to under 0.01 eV (0.3% of the gap). In 59 cases from across this kind, a search with three times the starts found an HSE06 state that was over 0.1 eV lower (4% of a typical gap) at 10 of 195 charges, by up to 0.85 eV, though at none in a Mo or W dichalcogenide.", "definitions": "A defect counts as named while its guests stay near their sites and no other atom leaves its own by most of a bond. Other defects of the same atoms, such as swaps, weren't searched in full. Charge transition levels are thermodynamic, between the lowest shapes and spins found at each charge, and include the weakly screened energy of charging a sheet in vacuum. Of the band gaps, only the screened hybrid's and G₀W₀'s have that energy too, so a level just beyond another method's edge (a negative depth) can be inside a free sheet's gap. The screened hybrid's depths can be a few tenths of an eV too large, as its gap is mostly wider than G₀W₀'s and lacks spin–orbit coupling. A substrate or a dielectric would narrow the gap, and make donors and acceptors shallower. A carrier spreads over the cell if its mean weight on the outer half of the atoms is over 60% of that on all. A charge that is only such a carrier isn't counted, and a method that doesn't hold a charge has no value for its levels. A defect that is positive at mid-gap acts as a donor, and one that is negative as an acceptor, while a neutral one may still be a deep trap. There two charges are given where a level lies within 0.1 eV, and a neutral defect's spread carrier counts as given up. The screening length is 2π times the in-plane polarisability. One-electron levels are Kohn–Sham eigenvalues above that method's valence band, aligned by the far atoms with no charge correction. They're among the ten bands on either side of the last filled one, less those that spread over the cell. Without spin or spin–orbit coupling each holds two electrons. HSE06's solid reservoirs have r²SCAN+rVV10's cells, which are scaled to its own minimum unless they hold layers, chains or molecules. In a limit that is rich in one of the host's elements, the monolayer sets the other's, and no further compound is considered. A method in which the monolayer is unstable against its elements has no such limits. Heights count from the bent sheet, and nearest atoms are in Å from the defect's middle, with z along the normal. Moments are Hirshfeld's. A small v is a vacancy.", "notes": ["HSE06 suits metals poorly, so its formation energies that rest on metallic Pt are less sure, though the levels don't rest on that. In HSE06, r²SCAN+rVV10 and rev-vdW-DF2 that metal has a cohesion of about 4.9, 6.1 and 5.9 eV an atom.", "In HSE06 and r²SCAN+rVV10 neutral N_Se–N_Se(across) is metastable, since the same atoms are lower as another defect, which is described at the end. No barrier between them was calculated, and no other neutral value is of that form.", "N_Se–N_Se(across)(+2) fits the model of its charge poorly, so its correction is less sure.", "N_Se–N_Se(across)(0) has another spin within 0.05 eV in HSE06, so its spin is undecided.", "N_Se–N_Se(across)(0) has opposed moments in HSE06, which favours them, so it may be a broken-symmetry stand-in for the true spin state. Its largest moment is 0.4 μB there, and 0.3 in r²SCAN+rVV10.", "N_Se–N_Se(across)(-1) is counted, in r²SCAN+rVV10 and the runs that start from it, with another shape. There: One N lies 1.12 Å inwards and 0.12 Å sideways from a site of Se, with 1 N at 1.28 Å and 3 Pt at 2.13 (×2) and 2.20 Å. One N lies 0.48 Å inwards and 1.28 Å sideways from a site of Se, with 1 N at 1.28 Å and 2 Pt at 2.10 Å. From it, that site's other neighbours are 1 Pt at 3.52 Å. The two sites are 3.40 Å apart. The sheet bends by 0.2 Å across the cell. The N and the other N are 1.28 Å apart.", "N_Se–N_Se(across)(-1) has another spin within 0.05 eV in HSE06, so its spin is undecided.", "N_Se–N_Se(across)(-1) has opposed moments in HSE06, which favours them, so it may be a broken-symmetry stand-in for the true spin state. Its largest moment is 0.4 μB there, and 0.4 in r²SCAN+rVV10.", "In HSE06 the level to the charge -2 lies well inside the conduction band, and isn't listed.", "In the screened hybrid the charge +2 is stable over less than 0.15 eV, which is within the method's error."], "host_values": {"lattice_constants_Å": {"HSE06": [3.692], "r²SCAN+rVV10": [3.684], "rev-vdW-DF2": [3.719]}, "bonds_in_HSE06_Å": {"Pt–Se": [2.5]}, "band_gap_eV": {"HSE06": 1.98, "screened hybrid": 2.47, "r²SCAN+rVV10": 1.57, "rev-vdW-DF2": 1.3, "r²SCAN+rVV10 with spin–orbit coupling": 1.4, "G₀W₀ from r²SCAN, on HSE06's structure": 2.35}, "valence_band_from_the_vacuum_eV": {"HSE06": -6.13, "screened hybrid": -6.44, "r²SCAN+rVV10": -5.95, "rev-vdW-DF2": -5.86, "r²SCAN+rVV10 with spin–orbit coupling": -5.75}, "static_screening_length_in_r²SCAN+rVV10_Å": 45.9, "formation_energy_eV_per_formula_unit": {"HSE06": -1.55, "r²SCAN+rVV10": -1.06, "rev-vdW-DF2": -0.88}}, "formation_energy_when_neutral_eV": {"caution": "Some of these results are doubtful; see the notes after them.", "from N₂ gas and solid Se (P3_121)": {"HSE06": 6.3, "r²SCAN+rVV10": 5.98, "rev-vdW-DF2": 5.6}, "on the two limits": "They are lower bounds, since a guest's own compounds with the host's elements may form first, which can raise them by several eV.", "Pt-rich, with N from N₂ gas": {"HSE06": 4.75, "r²SCAN+rVV10": 4.91, "rev-vdW-DF2": 4.72}, "Se-rich, with N from N₂ gas": {"HSE06": 6.3, "r²SCAN+rVV10": 5.98, "rev-vdW-DF2": 5.6}, "notes_on_the_results": {"caution": ["The defect overlaps its images, so this value depends on the cell's size. In r²SCAN+rVV10 it moves by +0.22 eV from Γ to the zone's boundary. At the charge 0 the same atoms were 1.4 eV lower as another defect, in HSE06, which isn't counted."]}}, "energy_to_part_it_into_its_two_neutral_defects_eV": {"HSE06": 0.98, "r²SCAN+rVV10": 0.4, "rev-vdW-DF2": 0.61}, "charge_with_the_Fermi_level_at_mid_gap": {"HSE06": "0", "screened hybrid": "0", "r²SCAN+rVV10": "0", "rev-vdW-DF2": "0"}, "charges_stable_within_the_gap": {"HSE06": [1, 0, -1], "screened hybrid": [2, 1, 0, -1]}, "charge_transition_levels": [{"transition": "(+2/+1)", "caution": "Some of these results are doubtful; see the notes after them.", "from_the_vacuum_eV": {"HSE06": -6.37, "screened hybrid": -6.4, "r²SCAN+rVV10": -6.43, "rev-vdW-DF2": -6.42, "r²SCAN+rVV10 with spin–orbit coupling": -6.42}, "above_the_valence_band_eV": {"HSE06": -0.23, "screened hybrid": 0.04, "r²SCAN+rVV10": -0.48, "rev-vdW-DF2": -0.56, "r²SCAN+rVV10 with spin–orbit coupling": -0.67}, "below_the_conduction_band_eV": {"HSE06": 2.21, "screened hybrid": 2.44, "r²SCAN+rVV10": 2.06, "rev-vdW-DF2": 1.87, "r²SCAN+rVV10 with spin–orbit coupling": 2.07}, "notes_on_the_results": {"caution": ["At the charge +2 the same atoms were 1.3 eV lower as another defect, in HSE06, which isn't counted. At the charge +1 the same atoms were 0.8 eV lower as another defect, in r²SCAN+rVV10, which isn't counted."]}}, {"transition": "(+1/0)", "caution": "Some of these results are doubtful; see the notes after them.", "from_the_vacuum_eV": {"HSE06": -5.7, "screened hybrid": -5.7, "r²SCAN+rVV10": -5.6, "rev-vdW-DF2": -5.55, "r²SCAN+rVV10 with spin–orbit coupling": -5.58}, "above_the_valence_band_eV": {"HSE06": 0.43, "screened hybrid": 0.74, "r²SCAN+rVV10": 0.35, "rev-vdW-DF2": 0.31, "r²SCAN+rVV10 with spin–orbit coupling": 0.17}, "below_the_conduction_band_eV": {"HSE06": 1.55, "screened hybrid": 1.73, "r²SCAN+rVV10": 1.22, "rev-vdW-DF2": 0.99, "r²SCAN+rVV10 with spin–orbit coupling": 1.23}, "notes_on_the_results": {"caution": ["At the charge +1 the same atoms were 0.8 eV lower as another defect, in r²SCAN+rVV10, which isn't counted. At the charge 0 the same atoms were 1.4 eV lower as another defect, in HSE06, which isn't counted."]}}, {"transition": "(0/-1)", "caution": "Some of these results are doubtful; see the notes after them.", "from_the_vacuum_eV": {"HSE06": -4.61, "screened hybrid": -4.62, "r²SCAN+rVV10": -4.71, "rev-vdW-DF2": -4.79, "r²SCAN+rVV10 with spin–orbit coupling": -4.74}, "above_the_valence_band_eV": {"HSE06": 1.52, "screened hybrid": 1.82, "r²SCAN+rVV10": 1.24, "rev-vdW-DF2": 1.07, "r²SCAN+rVV10 with spin–orbit coupling": 1.01}, "below_the_conduction_band_eV": {"HSE06": 0.46, "screened hybrid": 0.65, "r²SCAN+rVV10": 0.33, "rev-vdW-DF2": 0.23, "r²SCAN+rVV10 with spin–orbit coupling": 0.39}, "notes_on_the_results": {"caution": ["At the charge -1, r²SCAN+rVV10 has another shape or spin than HSE06, and rev-vdW-DF2 starts from that. At the charge 0 the same atoms were 1.4 eV lower as another defect, in HSE06, which isn't counted."]}}], "agreement_of_the_methods": "HSE06, r²SCAN+rVV10 and rev-vdW-DF2 agree on the sign of the formation energy from the elements, and span 0.70 eV, or 11% of the largest. HSE06, screened hybrid, r²SCAN+rVV10 and rev-vdW-DF2 agree on its charge at mid-gap. From the vacuum, the 4 functionals' (+2/+1) levels span 0.06 eV, or 3% of HSE06's gap. From the vacuum, the 4 functionals' (+1/0) levels span 0.15 eV, or 8% of HSE06's gap. From the vacuum, the 4 functionals' (0/-1) levels span 0.18 eV, or 9% of HSE06's gap.", "states": [{"charge": 2, "method": "HSE06", "net_spin_μB": 0, "structure": "One N lies 0.83 Å inwards and 0.71 Å sideways from a site of Se, with 1 N at 1.18 Å and 2 Pt at 2.13 Å. From it, that site's other neighbours are 1 Pt at 2.90 Å. One N lies 0.81 Å inwards and 0.71 Å sideways from a site of Se, with 1 N at 1.18 Å and 2 Pt at 2.13 Å. From it, that site's other neighbours are 1 Pt at 2.90 Å. The two sites are 3.36 Å apart. The N and the other N are 1.18 Å apart.", "Bader_charges_e": ["N -0.28", "N -0.28"], "one_electron_levels_in_the_gap_eV": {"HSE06": ["0.94: empty, 52% on Se, 37% on Pt, 11% on N", "1.24: empty, 57% on Se, 39% on Pt", "1.40: empty, 57% on Se, 40% on Pt", "1.89: empty, 58% on Se, 39% on Pt"], "r²SCAN+rVV10 with spin–orbit coupling": ["0.34 (×2): empty", "0.64 (×2): empty", "0.84 (×2): empty", "1.24 (×2): empty"]}, "charge_correction_eV": 2.86, "nearest_atoms": ["N -0.31 0.18 0.46", "N 0.31 -0.18 -0.48", "Pt 1.02 1.77 -0.01", "Pt -1.03 -1.77 0.00", "Pt 2.77 -1.60 0.10", "Pt -2.77 1.60 -0.11", "Se -0.87 2.73 -1.33", "Se -2.80 -0.61 -1.33", "Se 0.87 -2.73 1.32", "Se 2.80 0.62 1.32", "Se -2.74 3.67 1.25", "Se 2.73 -3.67 -1.25", "Se -4.54 0.54 1.25", "Se 4.54 -0.53 -1.25", "Se 0.97 3.83 1.31", "Se -2.83 -2.75 1.31", "Se -0.98 -3.83 -1.31", "Se 2.83 2.76 -1.31"]}, {"charge": 1, "method": "HSE06", "net_spin_μB": 1, "structure": "One N lies 0.86 Å inwards and 0.69 Å sideways from a site of Se, with 1 N at 1.18 Å and 2 Pt at 2.13 Å. From it, that site's other neighbours are 1 Pt at 2.89 Å. One N lies 0.76 Å inwards and 0.76 Å sideways from a site of Se, with 1 N at 1.18 Å and 2 Pt at 2.13 Å. From it, that site's other neighbours are 1 Pt at 2.96 Å. The two sites are 3.36 Å apart. The N and the other N are 1.19 Å apart.", "largest_moments_μB": ["Se 0.34", "Pt 0.33"], "Bader_charges_e": ["N -0.30", "N -0.26"], "one_electron_levels_in_the_gap_eV": {"HSE06": ["0.45: up, filled, 61% on Se, 33% on Pt, 6% on N", "1.10: up, empty, 56% on Se, 39% on Pt, 6% on N", "1.38: up, empty, 56% on Se, 39% on Pt, 5% on N", "1.11: down, empty, 52% on Se, 39% on Pt, 9% on N", "1.37: down, empty, 56% on Se, 39% on Pt, 6% on N", "1.74: down, empty, 55% on Se, 42% on Pt"], "r²SCAN+rVV10 with spin–orbit coupling": ["0.29: filled", "0.61: empty", "0.65: empty", "0.82: empty", "0.88: empty", "1.03: empty", "1.31 (×2): empty"]}, "charge_correction_eV": 0.72, "nearest_atoms": ["N -0.30 0.17 0.41", "N 0.30 -0.17 -0.56", "Pt -1.01 -1.78 -0.04", "Pt 1.04 1.76 -0.04", "Pt 2.79 -1.61 0.12", "Pt -2.75 1.59 -0.15", "Se -0.86 2.73 -1.37", "Se -2.79 -0.61 -1.37", "Se 2.80 0.59 1.28", "Se 0.88 -2.72 1.28", "Se -2.70 3.65 1.23", "Se -4.51 0.51 1.23", "Se 2.79 -3.69 -1.23", "Se 4.59 -0.57 -1.22", "Se 1.00 3.81 1.28", "Se -2.80 -2.77 1.28", "Se 2.87 2.74 -1.33", "Se -0.94 -3.85 -1.33"]}, {"charge": 0, "method": "HSE06", "net_spin_μB": 0, "structure": "One N lies 0.81 Å inwards and 0.74 Å sideways from a site of Se, with 1 N at 1.18 Å and 2 Pt at 2.12 Å. From it, that site's other neighbours are 1 Pt at 2.95 Å. One N lies 0.80 Å inwards and 0.74 Å sideways from a site of Se, with 1 N at 1.18 Å and 2 Pt at 2.13 Å. From it, that site's other neighbours are 1 Pt at 2.95 Å. The two sites are 3.36 Å apart. The N and the other N are 1.18 Å apart.", "largest_moments_μB": ["Se 0.37", "Se -0.37", "Pt 0.36", "Pt -0.36"], "Bader_charges_e": ["N -0.27", "N -0.27"], "one_electron_levels_in_the_gap_eV": {"HSE06": ["0.42: up, filled, 63% on Se, 33% on Pt", "1.40: up, empty, 56% on Se, 39% on Pt, 5% on N", "1.72: up, empty, 53% on Se, 41% on Pt, 6% on N", "0.42: down, filled, 63% on Se, 33% on Pt", "1.40: down, empty, 56% on Se, 39% on Pt, 5% on N", "1.73: down, empty, 53% on Se, 41% on Pt, 6% on N"], "r²SCAN+rVV10 with spin–orbit coupling": ["0.39 (×2): filled", "0.87 (×2): empty", "1.11 (×2): empty"]}, "nearest_atoms": ["N -0.28 0.17 0.49", "N 0.28 -0.17 -0.49", "Pt 1.02 1.77 0.00", "Pt -1.02 -1.77 0.00", "Pt -2.78 1.60 -0.15", "Pt 2.78 -1.60 0.16", "Se -0.88 2.72 -1.33", "Se -2.79 -0.60 -1.32", "Se 0.87 -2.71 1.33", "Se 2.79 0.60 1.33", "Se -2.77 3.68 1.20", "Se 2.76 -3.68 -1.19", "Se 4.56 -0.55 -1.19", "Se -4.57 0.56 1.20", "Se 0.96 3.83 1.30", "Se -2.84 -2.74 1.30", "Se -0.96 -3.83 -1.29", "Se 2.84 2.75 -1.30"], "next_states_found": [{"higher_by_eV": {"HSE06": 0.02}, "net_spin_μB": 2, "structure": "One N lies 0.81 Å inwards and 0.74 Å sideways from a site of Se, with 1 N at 1.18 Å and 2 Pt at 2.12 Å. From it, that site's other neighbours are 1 Pt at 2.95 Å. One N lies 0.80 Å inwards and 0.73 Å sideways from a site of Se, with 1 N at 1.18 Å and 2 Pt at 2.12 Å. From it, that site's other neighbours are 1 Pt at 2.95 Å. The two sites are 3.36 Å apart. The N and the other N are 1.18 Å apart."}, {"higher_by_eV": {"HSE06": 0.3}, "net_spin_μB": 0, "structure": "One N lies 1.08 Å inwards and 0.19 Å sideways from a site of Se, with 1 N at 1.25 Å and 3 Pt at 2.13 (×2) and 2.27 Å. One N lies 0.49 Å inwards and 1.22 Å sideways from a site of Se, with 1 N at 1.25 Å and 2 Pt at 2.11 Å. From it, that site's other neighbours are 1 Pt at 3.43 Å. The two sites are 3.36 Å apart. The N and the other N are 1.24 Å apart."}]}, {"charge": -1, "method": "HSE06", "net_spin_μB": 1, "structure": "One N lies 0.92 Å inwards and 0.74 Å sideways from a site of Se, with 1 N at 1.17 Å and 2 Pt at 2.13 Å. From it, that site's other neighbours are 1 Pt at 2.92 Å. One N lies 0.68 Å inwards and 0.75 Å sideways from a site of Se, with 1 N at 1.17 Å and 2 Pt at 2.17 Å. From it, that site's other neighbours are 1 Pt at 2.98 Å. The two sites are 3.36 Å apart. The N and the other N are 1.17 Å apart.", "largest_moments_μB": ["Pt 0.39", "Pt -0.38", "Se 0.37", "Se -0.36", "Pt 0.21", "Pt 0.21", "Se 0.13"], "Bader_charges_e": ["N -0.26", "N -0.23"], "one_electron_levels_in_the_gap_eV": {"HSE06": ["0.44: up, filled, 63% on Se, 34% on Pt", "0.97: up, filled, 58% on Se, 37% on Pt, 5% on N", "1.78: up, empty, 53% on Se, 43% on Pt, 5% on N", "0.05: down, filled, 72% on Se, 15% on Pt, 13% on N", "0.45: down, filled, 62% on Se, 34% on Pt", "1.72: down, empty, 53% on Se, 42% on Pt, 5% on N", "1.81: down, empty, 53% on Se, 42% on Pt, 5% on N"], "r²SCAN+rVV10 with spin–orbit coupling": ["0.34: filled", "0.45: filled", "0.58: filled", "1.21: empty", "1.33 (×2): empty"]}, "charge_correction_eV": 0.73, "nearest_atoms": ["N 0.03 -0.02 0.34", "N 0.58 -0.34 -0.64", "Pt 1.35 1.61 -0.05", "Pt -0.72 -1.97 -0.05", "Pt 3.08 -1.78 0.09", "Pt -2.46 1.42 -0.17", "Se -0.56 2.56 -1.34", "Se -2.49 -0.80 -1.34", "Se 3.09 0.42 1.27", "Se 1.18 -2.89 1.27", "Se -2.45 3.49 1.19", "Se -4.25 0.38 1.19", "Se 3.07 -3.87 -1.24", "Se 4.89 -0.73 -1.24", "Se 1.26 3.68 1.33", "Se -2.56 -2.93 1.33", "Se 3.20 2.60 -1.36", "Se -0.65 -4.07 -1.35"], "next_states_found": [{"higher_by_eV": {"HSE06": 0.03}, "net_spin_μB": 3, "structure": "One N lies 0.81 Å inwards and 0.75 Å sideways from a site of Se, with 1 N at 1.17 Å and 2 Pt at 2.15 Å. From it, that site's other neighbours are 1 Pt at 2.95 Å. One N lies 0.80 Å inwards and 0.74 Å sideways from a site of Se, with 1 N at 1.17 Å and 2 Pt at 2.15 Å. From it, that site's other neighbours are 1 Pt at 2.95 Å. The two sites are 3.36 Å apart. The N and the other N are 1.17 Å apart."}, {"higher_by_eV": {"HSE06": 0.04}, "net_spin_μB": 1, "structure": "One N lies 1.10 Å inwards and 0.10 Å sideways from a site of Se, with 1 N at 1.26 Å and 3 Pt at 2.12 (×2) and 2.20 Å. One N lies 0.45 Å inwards and 1.31 Å sideways from a site of Se, with 1 N at 1.26 Å and 2 Pt at 2.09 Å. From it, that site's other neighbours are 1 Pt at 3.56 Å. The two sites are 3.37 Å apart. The sheet bends by 0.2 Å across the cell. The N and the other N are 1.27 Å apart."}]}], "lowest_neutral_shapes_of_the_search": [{"method": "r²SCAN+rVV10, roughly, in the small cell", "above_the_lowest_eV": 0.0, "net_spin_μB": 0, "structure": "One N lies 0.82 Å inwards and 0.72 Å sideways from a site of Se, with 1 N at 1.20 Å and 2 Pt at 2.13 Å. From it, that site's other neighbours are 1 Pt at 2.96 Å. One N lies 0.82 Å inwards and 0.74 Å sideways from a site of Se, with 1 N at 1.20 Å and 2 Pt at 2.13 Å. From it, that site's other neighbours are 1 Pt at 2.98 Å. The two sites are 3.41 Å apart. The N and the other N are 1.20 Å apart."}, {"method": "r²SCAN+rVV10, roughly, in the small cell", "above_the_lowest_eV": 1.13, "net_spin_μB": 0, "structure": "One N lies 0.64 Å inwards from a site of Se, with 3 Pt at 2.07 (×2) and 2.14 Å. One N lies 0.63 Å inwards from a site of Se, with 3 Pt at 2.07 (×2) and 2.14 Å. The two sites are 3.40 Å apart. The N and the other N are 2.54 Å apart."}, {"method": "r²SCAN+rVV10, roughly, in the small cell", "above_the_lowest_eV": 2.0, "net_spin_μB": 0, "structure": "One N lies 0.35 Å inwards and 0.19 Å sideways from a site of Se, with 3 Pt at 2.10 and 2.12 (×2) Å. One N lies 0.35 Å inwards and 0.18 Å sideways from a site of Se, with 3 Pt at 2.10 and 2.12 (×2) Å. The two sites are 3.40 Å apart. Of the host's atoms, these have drawn together: Pt–Pt from 3.68 to 2.85 Å. The N and the other N are 3.16 Å apart."}], "the_same_neutral_atoms_as_another_defect": {"lower_by_eV": {"HSE06": 1.4, "r²SCAN+rVV10": 1.32}, "method": "HSE06", "net_spin_μB": 0, "structure": "One N lies 1.55 Å outwards and 0.27 Å sideways from a site of Se, with 1 N at 1.09 Å. From it, that site's other neighbours are 3 Pt at 3.13, 3.72 and 3.75 Å. One N lies 0.56 Å outwards and 0.78 Å sideways from a site of Se, with 1 N at 1.09 Å and 1 Pt at 2.06 Å. A site of Se is empty, and around it Pt–Pt is 3.62, 3.67 and 3.76 Å, against 3.69 Å in the perfect sheet. The two sites are 3.36 Å apart. The sheet bends by 0.2 Å across the cell. The N and the other N are 1.09 Å apart."}, "run_times": ["r²SCAN+rVV10 single point in our DFT code (36 atoms): 16 s on 4 vCPUs (AMD EPYC).", "r²SCAN+rVV10 rough relaxations of the search, up to eight in turn, in our DFT code, 19 runs (36 atoms): 60 to 1,291 s each on 4 vCPUs (AMD EPYC 9755).", "relaxations with a learned potential, and not DFT (36 atoms): 8 s on one shared H100.", "r²SCAN+rVV10 single point in our DFT code, 7 runs (75 atoms): 33 to 197 s each on 16 vCPUs (AMD EPYC, AMD EPYC 9755, Intel Xeon 6975P-C).", "r²SCAN+rVV10 relaxation in our DFT code, 16 runs (75 atoms): 78 to 1,161 s each on 16 vCPUs (AMD EPYC 9755, Intel Xeon 6975P-C).", "HSE06 single point in our DFT code (75 atoms): 195 s on 16 vCPUs (AMD EPYC).", "HSE06 relaxation in our DFT code, 16 runs (75 atoms): 12 to 46 s each on one H100.", "r²SCAN+rVV10 search for a lower electronic state in our DFT code, 7 runs (75 atoms): 434 to 1,483 s each on 16 vCPUs (AMD EPYC 9755, Intel Xeon 6975P-C).", "HSE06 search for a lower electronic state in our DFT code, 8 runs (75 atoms): 35 to 157 s each on one H100.", "screened hybrid single point in our DFT code (75 atoms): 23 s on one H200.", "screened hybrid single point with a search for a lower electronic state in our DFT code, 5 runs (75 atoms): 40 to 97 s each on one H100.", "rev-vdW-DF2 single point in our DFT code (75 atoms): 33 s on 16 vCPUs (AMD EPYC).", "rev-vdW-DF2 relaxation with a search for a lower electronic state in our DFT code, 5 runs (75 atoms): 126 to 370 s each on 16 vCPUs (AMD EPYC 9755).", "r²SCAN+rVV10 spin–orbit single point in our DFT code (75 atoms): 12 s on one H100.", "r²SCAN+rVV10 spin–orbit single point with a search for a lower electronic state in our DFT code, 5 runs (75 atoms): 20 to 36 s each on one H100."]}